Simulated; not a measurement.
{"formula": "Ba2LaAg3O6", "space_group": "P4/mmm", "property": "Bader charges", "method": {"name": "r²SCAN, with Bader's analysis of the density", "program": "our DFT code", "known_error": "In our tests on over 100 crystals, our DFT code's and VASP's mean charges of an element differed by 0.01 e in the median, and by about 0.3 e at most, in perchlorates, where our DFT code's match a calculation with all the electrons."}, "notes": ["Sites are numbered by element in the order of the structure's list, and are given only where an element's atoms differ by 0.05 e or more.", "A Bader charge is not an oxidation state: in a salt it's usually smaller, and in an alloy it also counts how the atoms share the space.", "Our own script averages the atoms' charges, and gives any maximum of the density on a bond between two like atoms of a non-metal or metalloid to those atoms.", "Electrons between the atoms, as in an electride, count as an atom's unless the density has a maximum there."], "caution": "The crystal's structure or ground state is in some doubt; see the notes after the results.", "values": {"mean_charges_e": {"Ag": 0.68, "Ba": 1.57, "La": 2.13, "O": -1.22}, "charges_of_unlike_sites_e": {"Ag1": 0.25, "Ag2": 0.9, "O1": -1.28, "O2": -1.19}, "mean_basin_volumes_Å3": {"Ag": 20.2, "Ba": 26.3, "La": 17.4, "O": 13.5}}, "structure": {"cell": {"a": 4.118, "c": 12.474}, "sites": [["Ag", "1a", 0, 0, 0], ["Ag", "2g", 0, 0, 0.3626], ["Ba", "2h", 0.5, 0.5, 0.2007], ["La", "1d", 0.5, 0.5, 0.5], ["O", "2g", 0, 0, 0.162], ["O", "4i", 0, 0.5, 0.3766]], "relaxed_in": "r²SCAN", "starting_structure": "a calculated one from the Alexandria database"}, "ground_state": {"method": "r²SCAN", "program": "our DFT code", "energy_above_hull_meV_per_atom": 81, "magnetic_order": "none"}, "notes_on_the_results": {"notes": ["The remaining notes are on the crystal's structure and ground state.", "By the formula's charges, there are holes on its Ag or its anions, which r²SCAN may spread too far. So the real crystal may have moments or a gap, as most other salts with such holes do in our calculations."]}, "run_times": {"this_property": ["Our DFT code, r²SCAN single point with Bader charges (12 atoms, 432 k-points): 18 s on 4 vCPUs (AMD EPYC)."]}}